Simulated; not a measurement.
{"material": "amorphous As₃₈Ge₃₁Se₃₁", "nominal_atomic_percent": {"As": 38.0, "Ge": 31.0, "Se": 31.0}, "how_its_cells_were_made": "A learned potential (a NEP) cooled 6 melts of about 100 atoms (starting temperature 1200 K) at 0.7 K/ps, under 0.3 GPa, and another, PET-MAD, annealed them. VASP, in r²SCAN+rVV10 without spin, then relaxed each glass's atoms and volume at 0 K. The melts were cooled under a load, which was chosen to bring six trial glasses near their measured densities. So fast a quench leaves more disorder than a real glass has, and the composition may really crystallise or unmix.", "cell": "Number 4 of 6. One cell's values scatter about the glass's.", "atoms_in_the_cell": {"As": 38, "Ge": 31, "Se": 31}, "structure": {"method": "A learned potential's quench, last relaxed in r²SCAN+rVV10 by our DFT code.", "cubic_cell_side_angstrom": 13.814, "positions_angstrom": {"As": [[0.24, 0.99, 2.07], [12.63, 7.78, 12.17], [11.96, 5.61, 11.09], [0.21, 11.06, 7.44], [5.69, 13.28, 11.5], [2.29, 3.58, 10.7], [1.41, 6.8, 12.32], [5.31, 7.99, 7.76], [7.49, 2.68, 11.98], [11.78, 0.14, 12.56], [3.81, 12.68, 2.5], [3.82, 11.28, 9.0], [6.48, 7.58, 11.16], [5.51, 5.5, 10.28], [13.44, 0.85, 5.8], [1.04, 0.53, 13.58], [0.99, 10.87, 2.16], [8.63, 0.98, 2.11], [11.48, 0.83, 7.31], [3.84, 5.03, 12.02], [12.04, 13.32, 2.25], [3.64, 4.33, 7.7], [8.72, 4.58, 12.93], [4.88, 2.11, 0.79], [7.51, 6.73, 13.24], [3.74, 6.5, 8.92], [6.19, 7.91, 4.08], [5.96, 11.16, 10.29], [5.5, 5.83, 0.53], [0.03, 10.54, 4.4], [7.13, 6.41, 7.49], [8.47, 7.41, 9.64], [1.49, 13.05, 3.28], [8.15, 7.46, 5.49], [3.79, 12.25, 12.6], [11.18, 7.49, 0.35], [10.24, 5.04, 7.4], [12.79, 11.46, 0.86]], "Ge": [[10.37, 8.7, 10.99], [8.52, 9.99, 5.48], [2.26, 12.43, 10.66], [4.25, 7.96, 0.64], [1.27, 6.16, 0.89], [6.33, 5.78, 2.89], [1.3, 4.63, 7.06], [10.51, 2.85, 6.18], [7.59, 12.14, 8.7], [3.41, 0.2, 0.45], [9.12, 3.06, 3.33], [12.04, 8.93, 3.89], [7.63, 8.54, 1.69], [7.15, 1.34, 0.25], [10.05, 13.37, 0.61], [12.65, 3.71, 12.6], [10.9, 12.47, 10.76], [1.0, 13.37, 7.39], [1.19, 2.91, 12.85], [2.06, 9.32, 8.18], [5.08, 2.95, 12.34], [9.42, 5.38, 10.73], [6.95, 12.75, 4.7], [3.77, 5.11, 5.37], [11.28, 9.63, 1.65], [12.44, 12.66, 4.68], [12.73, 6.16, 1.65], [4.53, 12.51, 6.99], [12.42, 5.24, 8.6], [12.8, 11.17, 9.59], [4.31, 7.52, 5.63]], "Se": [[0.96, 0.39, 9.68], [5.21, 3.94, 3.89], [9.72, 10.78, 11.95], [12.53, 6.59, 3.97], [2.1, 3.92, 1.04], [5.26, 0.45, 3.5], [9.18, 13.7, 9.58], [5.22, 11.02, 5.32], [11.86, 3.99, 1.02], [9.07, 10.52, 1.92], [6.55, 13.79, 7.26], [10.92, 9.35, 5.89], [3.0, 0.34, 6.33], [10.46, 12.84, 6.05], [2.62, 7.48, 2.35], [3.97, 1.85, 10.52], [1.58, 4.34, 4.73], [8.66, 5.29, 2.56], [8.21, 2.71, 5.53], [13.56, 3.18, 8.18], [0.18, 6.71, 7.61], [11.73, 9.12, 9.06], [7.23, 12.85, 13.33], [2.39, 8.93, 5.71], [2.91, 8.63, 12.57], [11.44, 3.01, 3.99], [0.62, 10.81, 11.35], [8.28, 10.08, 7.92], [9.25, 3.66, 9.1], [5.69, 9.82, 0.86], [11.16, 2.21, 11.52]]}}, "density": {"method": "The volume that VASP's r²SCAN+rVV10 gave after the learned potential's quench.", "known_error": "It was about 4% under the measured density in 32 chalcogenide glasses and films.", "g_per_cm3": 4.75}, "thermal_conductivity": {"method": "Calculated by the harmonic theory of Allen and Feldman, in r²SCAN+rVV10 without spin, by our plane-wave PAW DFT code. That relaxed the cell's atoms again at its volume, to 0.003 eV/Å, and found its force constants by perturbation theory, at 300 eV and Γ. They were interpolated to 4×4×4 wavevectors, with the long-ranged forces of the Born charges. A mode's diffusivity sums its couplings to the others by the heat flux, and we gave that sum's delta function a Gaussian's standard deviation of 0.46 meV, which is four spacings of the lower half of the modes. The modes have Bose–Einstein statistics, and the structure is frozen at every temperature. Anharmonicity, the long free paths of sound waves, any electrons' heat and a film's interfaces are left out.", "known_error": "It usually reads low, and it failed its check on changes. For about 35 chalcogenide glasses and films at room temperature, it gave a median of about 0.75 of the measured value, and 0.6 to 1.15 for eight in ten. Most bulk selenides read about 0.7, as did Ge₂Sb₂Te₅, the best-measured film, while one laboratory's films and two Te-rich glasses mostly read high. It followed the changes among bulk Ge–Ga–Se glasses, but among like tellurides it did worse than assuming none. Other temperatures are unchecked, and many such glasses soften or crystallise below 600 K.", "at_300_k_w_per_m_k": 0.2, "along_x_y_and_z_at_300_k_w_per_m_k": [0.237, 0.159, 0.205], "by_temperature_w_per_m_k": {"100 K": 0.177, "150 K": 0.19, "200 K": 0.196, "250 K": 0.199, "300 K": 0.2, "400 K": 0.202, "500 K": 0.203, "600 K": 0.203}}, "dielectric_response": {"method": "Perturbation theory in r²SCAN+rVV10 by our DFT code, on one shifted k-point, with the ions' part from the harmonic modes at Γ. One soft mode can dominate that part in a cell.", "known_error": "These weren't checked against measurements, and defect levels in a quenched cell's gap can inflate them. In 99 chalcogenide cells the electronic constant was a median 6% above that of a method in VASP, and the static one 9%. In this cell, the program warned that the k-points may be too few for this response.", "electronic_dielectric_constant": 12.9, "static_dielectric_constant": 16.8, "mean_born_charges_e": {"As": -0.28, "Ge": 2.03, "Se": -1.69}}, "run_times": ["r²SCAN+rVV10 relaxation, perturbation theory with a field and Allen–Feldman sums in our DFT code (100 atoms): 882 s on 16 vCPUs (AMD EPYC)."]}